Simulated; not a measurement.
{"material": "R-3c LaAlO₃(10-14), distorted by relaxation, on Fm-3m Al(110)", "what": "A dielectric film's permittivity, and the inverse capacitance of its ideal interface, calculated in r²SCAN+rVV10", "check_against_measurements": "The interface capacitance from this method failed its check against measurements, so it is only an ideal, abrupt interface's and shouldn't be taken for a real device's. On six measured capacitors it did worse than guessing, being about 60 m²/F too low for two of amorphous Al₂O₃, for which sapphire stood in, and from 7 too low to 9 too high for the others. The permittivities were far better than guessing, but also missed the bars that were set beforehand: the static one through a few crystals with soft modes, and the electronic one narrowly.", "cell": {"method": "Both lattices are from r²SCAN+rVV10 in VASP, and the electrode is strained to fit the film. This is the pair's smallest fit, whose faces needn't be those that would grow. The learned potential PET-MAD, with D3's dispersion, relaxed 30 placings and chose the endings and how the two lie. r²SCAN+rVV10 in our DFT code then relaxed the stack to 0.01 eV/Å, within any symmetry that it nearly had, and with the electrode's last 3 Å held where that potential left it. The DFT runs have no spin. It wasn't searched for unstable modes, and nothing tests whether the two would react.", "film": {"bulk_lattice_lengths_A": [5.35, 5.35, 13.066], "atoms": 80, "thickness_between_outer_atoms_A": 20.8, "plane_at_the_interface_before_relaxing": "2 O"}, "electrode": {"bulk_lattice_lengths_A": [3.978, 3.978, 3.978], "atoms": 28, "thickness_between_outer_atoms_A": 8.9, "plane_at_the_interface_before_relaxing": "4 Al", "strain_in_the_plane": "−4.9% and −5.0%"}, "shortest_distance_across": "1.77 Å, from the electrode's Al to the film's O"}, "warnings": ["Some of these results are doubtful; see the notes after them."], "definitions": "The permittivity is along the film's normal. For a film of thickness t, 1/C per area is t/(ε ε₀) plus this one interface's inverse capacitance, and a capacitor's other interface adds its own. t counts from where the film would begin if all its atoms had the density of its middle, and each Å by which that plane is moved into the film adds 11.29/ε m²/F. A negative value only means that the film acts thinner than t. The added oxide thickness is the same quantity in Å of SiO₂. The electrode's imperfect screening is included. A small part of that, the Fermi level's rise within its bands, was worked out from its levels outside the program. Here t counts from 1.51 Å above the electrode's highest atom. Our DFT code's own output counts t from the input's dielectric_boundary, midway between the two sides, and lacks that small part, so it prints another value.", "with_relaxed_ions": {"method": "r²SCAN+rVV10, on 5×4 k-points with 0.15 eV of Gaussian smearing. A charged sheet over the film draws in 3×10¹² electrons per cm², and the values come from a straight line through the potential's change in the film. The ions relax in its field, at 0 K, with the film free along its normal and in shear but clamped in its plane. Constant forces cancel those that the first relaxation left.", "program": "Our DFT code (PAW, 500 eV)", "known_error": "The permittivity was a median of 4% from measurements at room temperature, on 39 crystals, but four of the five measured above 30 came out 18 to 110% too high. The inverse capacitance failed its check, and in trials on about 40 stacks a thicker film, a tighter relaxation or an electrode's finer k-mesh moved it by up to 0.8 m²/F, but for one that then fell into another structure.", "warnings": ["Some of these results are doubtful; see the notes after them."], "errors_from_the_lines_bend_and_any_leak_alone": {"permittivity": 0.3, "inverse_capacitance_m2_per_F": 0.06}, "static_permittivity": 25.4, "inverse_interface_capacitance_m2_per_F": 0.4, "added_oxide_thickness_A": 0.1, "notes_on_the_results": {"warnings": ["The gate stack's results may be inaccurate because the permittivity varies by 1.3% near the middle of the film. Use a thicker film of one material."]}}, "with_frozen_ions": {"method": "r²SCAN+rVV10, on 5×4 k-points with 0.15 eV of Gaussian smearing. A charged sheet over the film draws in 3×10¹² electrons per cm², and the values come from a straight line through the potential's change in the film. The ions are frozen.", "program": "Our DFT code (PAW, 500 eV)", "known_error": "The permittivity was 5% too high on average, against 36 measured crystals. This inverse capacitance wasn't compared with measurements. A k-mesh twice as fine moved it by up to 0.3 m²/F on ten electrodes. VASP repeated it within 0.5 on five of the six stacks that had a value in both codes.", "errors_from_the_lines_bend_and_any_leak_alone": {"permittivity": 0.006, "inverse_capacitance_m2_per_F": 0.04}, "electronic_permittivity": 4.4, "inverse_interface_capacitance_m2_per_F": 0.0, "added_oxide_thickness_A": 0.0}, "bulk_crystal": {"method": "The dielectric response of the film's bulk crystal in r²SCAN+rVV10, along the film's normal, at 0 K and in a fixed cell", "program": "our DFT code", "known_error": "Against measurements, the electronic value was 5% too high on average (41 crystals). The static one was a median of 5% off (43), but up to 60% too high where a mode is soft, and over three times too high in rutile.", "pressure_at_this_lattice_GPa": 0.5, "static_permittivity": 26.4, "electronic_permittivity": 4.42}, "structure": {"about": "As relaxed above. The first 80 atoms are the film's.", "cell_in_the_plane_A": [[5.35, 0.0], [0.0, 7.558]], "symbols": "O O La La Al Al O O O O O O La La Al Al O O O O O O La La Al Al O O O O O O La La Al Al O O O O O O La La Al Al O O O O O O La La Al Al O O O O O O La La Al Al O O O O O O La La Al Al O O O O Al Al Al Al Al Al Al Al Al Al Al Al Al Al Al Al Al Al Al Al Al Al Al Al Al Al Al Al", "positions_A": "4.34 7.55 37.45; 1.01 3.78 37.45; 5.35 5.67 36.53; 0.00 1.89 36.53; 2.47 3.78 36.36; 2.88 7.55 36.36; 2.68 5.66 36.47; 2.67 1.89 36.47; 1.22 7.55 35.39; 4.13 3.77 35.39; 1.50 3.78 34.84; 3.85 7.56 34.84; 2.67 1.89 33.76; 2.68 5.67 33.76; 0.01 7.55 33.78; 5.34 3.78 33.78; 0.00 1.89 33.79; 5.35 5.67 33.79; 3.86 3.77 32.61; 1.49 7.55 32.61; 4.18 0.00 32.26; 1.17 3.78 32.26; 5.35 5.67 31.09; 5.35 1.89 31.09; 2.66 3.78 31.09; 2.69 7.55 31.09; 2.68 5.67 31.10; 2.67 1.89 31.10; 1.20 7.55 29.90; 4.15 3.78 29.90; 1.48 3.78 29.61; 3.87 0.00 29.61; 2.67 1.89 28.42; 2.67 5.67 28.42; 5.35 7.55 28.42; 5.35 3.78 28.42; 0.00 1.89 28.42; 5.35 5.67 28.42; 3.88 3.78 27.22; 1.47 7.55 27.22; 4.15 0.00 26.94; 1.20 3.78 26.94; 5.35 5.67 25.75; 5.35 1.89 25.75; 2.68 3.78 25.75; 2.67 7.56 25.75; 2.68 5.67 25.75; 2.67 1.89 25.75; 1.20 7.55 24.55; 4.15 3.78 24.55; 1.47 3.78 24.27; 3.88 0.00 24.27; 2.67 1.89 23.08; 2.68 5.67 23.08; 5.35 7.56 23.08; 5.34 3.78 23.08; 0.00 1.89 23.08; 5.35 5.67 23.08; 3.86 3.78 21.89; 1.49 7.55 21.89; 4.15 0.00 21.58; 1.19 3.78 21.58; 5.35 5.67 20.41; 0.00 1.89 20.41; 2.68 3.78 20.40; 2.67 7.56 20.40; 2.68 5.67 20.39; 2.67 1.89 20.39; 1.18 7.56 19.26; 4.17 3.78 19.26; 1.52 3.78 18.84; 3.83 0.00 18.84; 2.67 1.89 17.68; 2.68 5.67 17.68; 0.05 7.56 17.80; 5.30 3.78 17.80; 0.00 1.89 17.83; 5.35 5.67 17.83; 3.87 3.78 16.65; 1.48 7.56 16.65; 4.01 0.00 6.00; 0.00 1.89 7.47; 4.01 3.78 8.97; 0.00 1.89 10.43; 4.00 3.78 11.88; 0.00 1.89 13.42; 4.01 3.78 14.88; 4.01 3.78 6.00; 0.00 5.67 7.47; 4.01 0.00 8.97; 0.00 5.67 10.43; 4.01 0.00 11.92; 0.00 5.67 13.42; 4.04 0.00 14.90; 1.34 0.00 6.00; 2.67 1.89 7.47; 1.34 3.78 8.97; 2.67 1.89 10.42; 1.34 3.78 11.92; 2.67 1.89 13.47; 1.31 3.78 14.90; 1.34 3.78 6.00; 2.67 5.67 7.47; 1.34 0.00 8.97; 2.67 5.67 10.42; 1.35 0.00 11.88; 2.68 5.67 13.47; 1.34 7.56 14.88"}, "notes_on_the_results": {"warnings": ["In the film's middle, bonds have changed by 0.07 Å rms and the spacing by +0.2%. So it is no longer quite the named crystal."]}, "run_times": ["structure search with the learned potential PET-MAD and D3 (108 atoms): 259 s on 16 vCPUs (Intel Xeon).", "r²SCAN+rVV10 relaxation of the stack in our DFT code (108 atoms): 568 s on 16 vCPUs (AMD EPYC).", "r²SCAN+rVV10 gating of the stack with frozen ions in our DFT code (108 atoms): 464 s on 16 vCPUs (AMD EPYC).", "r²SCAN+rVV10 gating of the stack with relaxed ions in our DFT code (108 atoms): 1,114 s on 32 vCPUs (AMD EPYC).", "r²SCAN+rVV10 dielectric response of the bulk crystal in our DFT code (10 atoms): 48 s on 16 vCPUs (AMD EPYC)."]}